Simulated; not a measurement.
{"formula": "Rb2TiBr6", "space_group": "Fm-3m", "property": "relaxed structure and formation energy", "method": {"name": "r²SCAN+rVV10", "program": "dft", "known_error": "On compounds with a large volume per atom in our tests, it missed measured formation enthalpies by 0.06 eV per atom and volumes by 1.7% on average. Its competing phases and elements may have used one too. Put on one zero, their energies agreed within 0.13 meV per atom in nine of ten, but about one magnetic run in fifty ended in another state."}, "notes": ["A learned potential took the relaxation's first steps, and DFT finished it. No distortion of lower symmetry was looked for, except any that an order of spins or orbitals brings, so the crystal may be unstable against one.", "The hull is built from a list of measured and predicted phases of these elements, in the same method. Most of those were relaxed by a learned potential and then loosely by DFT, which in a few left the potential's cell as it was.", "In our tests the cohesive energies of 22 transition metals missed by 0.4 eV per atom on average, and a compound carries its elements' errors in proportion.", "The formation energy is relative to bcc Rb, ω-Ti (lower in r²SCAN+rVV10 than its usual form) and solid Br₂.", "Our list of phases has no other structure of this formula, so none was compared.", "The gap of a halide in r²SCAN+rVV10 is typically 25 to 35% too narrow, by our tests."], "values": {"formation_energy_eV_per_atom": -1.71, "energy_above_hull_meV_per_atom": 0, "cohesive_energy_eV_per_atom": 3.43, "band_gap_eV": 1.69, "gap_is_direct": false, "least_direct_gap_eV": 1.72, "density_g_per_cm3": 4.13, "volume_Å3_per_atom": 31.19, "magnetic_order": "none", "dimensions_of_bonding": 3, "is_polar": false, "nearest_neighbours_Å": {"Ti–Br": 2.51, "Rb–Br": 3.68}, "neighbours": {"Rb": "12 Br at 3.68 Å [RbBr₁₂ cuboctahedron]", "Ti": "6 Br at 2.51 Å [TiBr₆ octahedron]", "Br": "1 Ti at 2.51 Å and 4 Rb at 3.68 Å"}, "lowest_mixture_of_other_formulas": [{"formula": "RbTi2Br9", "space_group": "P2/c", "share_of_atoms": 0.667, "formation_energy_eV_per_atom": -1.471, "structure_is_by_analogy": true}, {"formula": "RbBr", "space_group": "Pm-3m", "share_of_atoms": 0.333, "formation_energy_eV_per_atom": -1.985, "structure_is_from": "the Materials Project"}], "energy_above_that_mixture_meV_per_atom": -68}, "measured": ["Measured: formation enthalpy -1517 kJ/mol."], "structure": {"cell": {"a": 10.394}, "sites": [["Rb", "8c", 0.25, 0.25, 0.25], ["Ti", "4a", 0, 0, 0], ["Br", "24e", 0.2416, 0, 0]], "relaxed_in": "r²SCAN+rVV10", "before_relaxation": {"source": "a calculated one from the Materials Cloud three-dimensional crystals database, as copied in the data set Massive Atomic Diversity", "space_group": "Fm-3m", "cell": {"a": 10.397}, "sites": [["Rb", "8c", 0.25, 0.25, 0.25], ["Ti", "4a", 0, 0, 0], ["Br", "24e", 0.2406, 0, 0]]}}, "notes_on_the_results": {"notes": ["The RbBr in the mixture lies 3 meV per atom below its usual form, which is in space group Fm-3m (COD 9009737).", "The relaxed crystal is itself among the listed phases, one built by analogy with a form of Rb₂TiCl₆.", "No moments survive from a start with parallel spins.", "The band gap is indirect, from Γ to X. The least direct gap lies at X."]}, "run_times": {"relaxation_and_ground_state": ["r²SCAN+rVV10 single point, 2 runs (9 atoms): 6 s (3×3×3 k-mesh, spin-polarised) and 6 s (5×5×5 k-mesh) on 4 vCPUs (AMD EPYC).", "r²SCAN+rVV10 relaxation (9 atoms, 3×3×3 k-mesh, 5 steps): 7 s on 4 vCPUs (AMD EPYC).", "r²SCAN+rVV10 single point with band energies, 2 runs (9 atoms, 3×3×3 k-mesh): 6 s (bands at 6 k-points) and 7 s (bands at 21 k-points) on 4 vCPUs (AMD EPYC).", "Together these used 2.1 vCPU-minutes."]}}